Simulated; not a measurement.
{"formula": "ScVGe", "space_group": "P4/nmm", "property": "optical response and colour of a metal", "method": {"name": "r²SCAN", "program": "dft", "known_error": "In our tests on 21 metals, its reflectance near 633 nm missed the measured one by 4 percentage points in the median, but by 19 to 28 in copper, TiN and AuAl₂, and in an earlier test by 38 in VN."}, "notes": ["The spectrum is that of independent particles, without local fields or spin–orbit coupling. The free electrons' damping isn't calculated, but taken as 0.1 eV. The transitions between bands are smeared by 0.1 eV, and their lifetimes, which would smooth peaks and dips, are left out.", "A reflectance is a flat surface's at normal incidence, and the colour is that of its mirror reflection in daylight. They and ε are means over polarisations. The film is free-standing and has that mean ε, and the sunlight is AM1.5G. The sphere is far smaller than the wavelength, and a value for a range is a mean over photon energy. The dip is the lowest clear local minimum from 390 to 750 nm, and its place is only rough.", "These are the figures of the magnetic order that is given, and can change much with that order. The plasma energy and colour can be far off if the moments are false.", "The lowest plasmon is taken as the first energy at which ε₁ rises through zero with an ε₂ under 2, or under 5 if that zero is sharp. The strongest peak of energy loss can lie far higher. Over 8 eV ε₁ often grazes zero, so the plasmon can be many eV wide, and another zero could have counted. Its energy hasn't been tested against measurement."], "caution": "The crystal's structure or ground state is in some doubt; see the notes after the results.", "structure": {"origin_choice": 2, "cell": {"a": 3.753, "c": 7.25}, "sites": [["Sc", "2c", 0.25, 0.25, 0.3498], ["V", "2a", 0.75, 0.25, 0], ["Ge", "2c", 0.25, 0.25, 0.7526]], "relaxed_in": "r²SCAN", "starting_structure": "a calculated one from the Alexandria database"}, "values": {"unscreened_plasma_energy_of_free_electrons_eV": 3.29, "least_unscreened_plasma_energy_over_polarisations_eV": 2.3, "polarisation_of_plasmon_and_onset": "across c", "lowest_plasmon_eV": 17.35, "interband_onset_eV": null, "reflectance_percent": {"450 nm": 56, "550 nm": 52, "633 nm": 51, "650 nm": 50}, "permittivity_at_633_nm": {"ε1": 6.0, "ε2": 21}, "dip_in_reflectance": {"wavelength_nm": 490, "reflectance_percent": 50}, "interband_ε2": {"0.5 eV": 21, "0.75 eV": 19, "1 eV": 21, "1.25 eV": 28, "1.5 eV": 27, "2 eV": 21, "3 eV": 12, "5 eV": 6.6}, "colour_CIELAB": {"L*": 77, "a*": 1, "b*": -2, "C*": 3}, "sunlight_absorbed_by_an_opaque_piece_percent": 47, "daylight_through_a_10_nm_film_percent": 22, "width_of_hyperbolic_range_eV": 0.0, "absorption_of_a_small_sphere_in_water_um2_per_um3": {"400 to 700 nm": 14, "700 to 1350 nm": 4.5}, "mean_interband_ε2_from_800_to_2500_nm": 23}, "ground_state": {"method": "r²SCAN", "program": "dft", "energy_above_hull_meV_per_atom": 0, "magnetic_order": "ferromagnetic", "kind_of_order_is_decided_in_this_method": false}, "notes_on_the_results": {"notes": ["The free electrons' plasma energy is 3.29 eV (3.7 across c and 2.3 along c). The plasmon is given for light polarised across c, where the crystal conducts best. That polarisation's ε₁ first rises through zero at 0.73 eV, but with an ε₂ of 25 that is too damped to count as a plasmon. The lowest zero that is sharp, or has little loss, is the plasmon at 17.35 eV.", "Up to 8 eV, the mean ε₂ of the transitions between bands has local peaks of 29 at 1.4 eV, 9.7 at 5.7 eV and 8.4 at 7.3 eV. For light polarised across c, the ε₂ of the transitions between bands is already over 1 at 0.3 eV, the lowest energy that is looked at, so no onset is given. A clear window, in which it stays under 1 just above the plasmon, is looked for only where the plasmon lies under 5 eV.", "At 633 nm, depending on the polarisation, it reflects 52% across c and 48% along c, a contrast of 4 points.", "The absorption of a small sphere of it in water has no strong, clear peak between 0.5 and 5 eV, but rises to 60 μm² per μm³ by 5 eV. The sphere's plasmon needs ε₁ near −3.5 and a small ε₂.", "From 4.03 eV to 5.11 eV, ε₁ is negative for one polarisation and positive for another, and that is the widest of several such stretches. But to count as hyperbolic it has to be larger in size than ε₂ in both, and no such range is 0.05 eV wide. Within that stretch it comes nearest at 4.80 eV, where ε is −1.6 + 7.4i across c and 4.0 + 5.7i along c.", "The remaining notes are on the crystal's structure and ground state.", "The magnetic order is undecided, since the lowest states are too close to rank with confidence. DFT often gives a metal weak moments that the real one lacks, so this one's may not be real."]}, "run_times": {"this_property": ["r²SCAN single point with independent-particle optics (6 atoms, 968 k-points, 484-point k-mesh for the optics, 91 bands, k·p interpolation between the k-points, spin-polarised): 86 s on 4 vCPUs (AMD EPYC)."]}}